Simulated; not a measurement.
{"formula": "Rb3Li2PuBr9", "space_group": "P-3m1", "property": "altermagnetism and spin splitting", "method": {"name": "r²SCAN+U (U = 1 eV on Pu)", "program": "dft", "known_error": "Its classing of a given order agreed with a second analysis for all 137 antiferromagnets in our tests, so it is as sure as the calculated order and structure."}, "notes": ["These values belong to the calculated collinear order, which may well not be the real one, and another order would have others.", "The values leave out spin–orbit coupling.", "The remaining notes are on the crystal's structure and ground state.", "The moments on plutonium are the spins alone, without the orbital moment, which opposes the spin and is usually as large or larger. The real moments on plutonium, and their order, may be quite different, or they may vanish.", "r²SCAN+U can choose the wrong magnetic order, or give one to a crystal that really has none."], "structure": {"cell": {"a": 7.705, "c": 9.783}, "sites": [["Rb", "1a", 0, 0, 0], ["Rb", "2d", "1/3", "2/3", 0.2825], ["Li", "2d", "1/3", "2/3", 0.8869], ["Pu", "1b", 0, 0, 0.5], ["Br", "3e", 0.5, 0, 0], ["Br", "6i", 0.1663, 0.8337, 0.667]], "relaxed_in": "r²SCAN+U (U = 1 eV on Pu)", "starting_structure": "a calculated one from the Alexandria database"}, "values": {"is_altermagnet": false, "largest_spin_moment_within_a_sphere_μB": 4.03}, "ground_state": {"method": "r²SCAN+U", "program": "dft", "energy_above_hull_meV_per_atom": 29, "magnetic_order": "antiferromagnetic"}, "notes_on_the_results": {"notes": ["In the calculated order, spins are opposed in 2/3 of the Pu–Pu pairs at 7.70 Å and in none at 9.78 Å. The real crystal's pattern can be another.", "It isn't an altermagnet, since a translation takes one spin's atoms to the other's, which makes the two spins' bands the same at every k-point. None of the orders that were searched is one.", "The remaining notes are on the crystal's structure and ground state.", "The spins lie 7.7 Å or more apart and hardly couple, so they would be paramagnetic at all but the lowest temperatures."]}}